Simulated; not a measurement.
{"material": "amorphous Hf₅₅Y₄₀Ba₅ oxide", "family": "amorphous high-κ oxides", "design": {"base": "Hf", "second": "Y", "second_percent": 40, "third": "Ba", "third_percent": 5, "fourth": null, "fourth_percent": 0, "nitrogen": 0}, "nominal_atomic_percent": {"Ba": 1.82, "Hf": 20.0, "O": 63.64, "Y": 14.55}, "method": "One cell of this glass, which learned potentials quenched from the melt and DFT then relaxed. One cell's values scatter about the glass's. Springs kept the hot anions from pairing. So fast a quench leaves more disorder than a real glass has, and the composition may really crystallise or unmix. VASP then calculated the cells in r²SCAN+rVV10 at one k-point, without spin. A cell counts as relaxed if no force is over 0.15 eV/Å. A learned potential proposes how the ions follow a strain or a field, and directions in which it slides are pinned. That can leave one cell's modulus a fifth too high. The moduli are Voigt's averages, an upper bound. Neighbours are counted within 1.32 times the cation's usual distance to its three nearest anions, and their means are over the cations. The mean bond length averages each kind of bond's median. The formation energy is from the elements' crystals and molecules, whose runs had their own cutoff and k-meshes, with no correction. The electrons' responses are plain r²SCAN's. The spectrum is of independent electrons on a finer mesh, with the empty bands raised by HSE06's shift. Tauc's line is fitted where α is 30,000 to 200,000 per cm, and no gap is given where it ends well below the cells' lowest transitions. The index is at 633 nm, from ε∞ in a finite field, with that spectrum's dispersion.", "check_against_measurements": {"summary": "Against measurements on dense films and bulk glasses of oxides and oxynitrides, this method's mean error, and its root-mean-square error in a change, were: density 1% low and 5% (45 cases); Young's modulus 18% low and 21% (29 cases); index 1% high and 3% (34 cases); dielectric constant κ 3% low and 37% (76 cases); Tauc gap 13% low and 23% (31 cases, and 1 with no value). Over amorphous materials of all sorts, they were 1% high and 2% for 50 bond lengths, and 1% high and 13% for 53 coordination numbers. No formation energy or thermal conductivity was compared.", "properties": {"density": {"bar": "met", "least_change_taken_as_resolved": "12%"}, "Young's modulus": {"bar": "missed, with an error in a change of 21% (23% among films), against a bar of 11% and 64% for predicting no change", "least_change_taken_as_resolved": "26%"}, "refractive index": {"bar": "missed, with an error in a change of 4.1% among films, against a bar of 3.5% and 19% for predicting no change", "least_change_taken_as_resolved": "7%"}, "dielectric constant κ": {"bar": "missed, with an error in a change of 37% (45% among films), against a bar of 15% and 90% for predicting no change", "least_change_taken_as_resolved": "57%"}, "Tauc gap": {"bar": "missed, with an error in a change of 23%, against a bar of 9% and 39% for predicting no change", "least_change_taken_as_resolved": "26%"}, "mean bond length": {"bar": "missed, with an error in a change of 2.7% among films, against a bar of 2% and 22% for predicting no change", "least_change_taken_as_resolved": "4%"}, "mean coordination number": {"bar": "missed, with an error in a change of 13% (15% among films), against a bar of 10% and 69% for predicting no change", "least_change_taken_as_resolved": "17%"}}}, "atoms_in_the_cell": {"Ba": 2, "Hf": 20, "O": 63, "Y": 14}, "density_g_per_cm3": 7.635, "youngs_modulus_gpa": 131.086, "mean_coordination": 6.417, "mean_bond_length_angstrom": 2.228, "formation_energy_ev_per_atom": -3.784, "bulk_modulus_gpa": 118.33, "shear_modulus_gpa": 49.829, "failures": [], "structure_from_the_learned_potential": {"cubic_cell_side_angstrom": 11.029, "positions_angstrom": {"Ba": [[10.205, 10.959, 10.339], [7.659, 8.815, 7.978]], "Hf": [[10.375, 2.069, 2.84], [10.431, 0.575, 6.351], [0.454, 3.838, 5.877], [1.074, 4.828, 2.837], [2.151, 1.149, 8.177], [8.324, 3.055, 6.106], [6.395, 5.331, 7.426], [9.297, 4.271, 0.88], [4.817, 2.264, 6.626], [0.548, 7.744, 0.532], [1.068, 3.429, 10.55], [2.45, 0.823, 4.706], [3.757, 5.116, 4.681], [10.697, 9.996, 2.898], [2.372, 0.266, 0.723], [5.195, 9.939, 2.287], [6.418, 5.623, 10.656], [7.725, 2.316, 9.154], [2.375, 8.187, 4.172], [7.302, 4.749, 3.337]], "O": [[5.344, 7.216, 0.182], [1.483, 9.591, 10.811], [2.604, 2.302, 0.519], [2.411, 6.324, 3.403], [6.004, 9.527, 5.89], [6.701, 1.726, 5.989], [9.965, 9.032, 1.128], [9.289, 2.199, 0.981], [0.103, 5.327, 4.443], [3.086, 0.56, 2.719], [3.643, 0.552, 6.765], [9.656, 4.634, 6.346], [0.449, 0.57, 1.669], [0.77, 1.793, 9.497], [3.313, 2.843, 8.053], [0.947, 2.936, 3.859], [5.092, 9.309, 8.813], [10.847, 6.06, 1.563], [5.41, 5.642, 3.497], [0.659, 10.611, 7.705], [2.997, 9.952, 4.986], [6.647, 7.025, 6.591], [3.9, 2.361, 4.797], [0.732, 4.615, 7.833], [7.583, 6.254, 9.074], [3.256, 0.505, 9.71], [9.794, 7.423, 7.208], [5.812, 1.993, 8.667], [4.267, 8.268, 2.999], [1.243, 8.79, 2.596], [7.725, 0.57, 10.073], [9.532, 8.693, 3.756], [5.132, 5.125, 9.009], [4.791, 4.412, 6.446], [4.003, 10.021, 0.627], [2.542, 4.563, 10.037], [2.748, 7.669, 8.184], [3.885, 7.108, 5.459], [6.82, 9.107, 3.309], [3.154, 4.208, 2.845], [9.809, 2.164, 5.084], [8.979, 10.353, 6.159], [0.455, 0.123, 4.483], [5.05, 4.512, 0.67], [5.319, 1.616, 0.544], [6.658, 10.048, 0.912], [2.416, 7.024, 0.495], [6.595, 3.043, 2.625], [10.945, 7.383, 9.698], [7.758, 3.931, 7.871], [1.226, 1.858, 6.355], [5.853, 0.56, 3.186], [7.616, 3.698, 10.612], [7.814, 5.761, 1.256], [10.295, 4.349, 10.189], [9.19, 3.877, 2.955], [2.252, 4.696, 5.83], [9.194, 1.754, 7.693], [7.146, 4.44, 5.308], [0.312, 3.517, 1.424], [0.928, 7.983, 5.55], [7.968, 6.646, 3.838], [9.02, 0.456, 3.026]], "Y": [[4.461, 2.453, 2.452], [9.889, 6.973, 5.09], [2.845, 5.212, 7.95], [3.543, 8.347, 10.197], [4.305, 3.096, 10.177], [5.517, 10.987, 10.138], [8.22, 8.011, 2.074], [0.683, 8.35, 7.742], [5.983, 7.595, 4.605], [4.021, 6.201, 1.704], [7.326, 10.833, 4.736], [9.798, 5.586, 8.44], [7.359, 1.243, 1.49], [4.14, 9.224, 6.847]]}}, "structure_relaxed_by_dft": {"cubic_cell_side_angstrom": 10.986, "positions_angstrom": {"Ba": [[10.17, 10.914, 10.28], [7.636, 8.796, 7.974]], "Hf": [[10.346, 2.053, 2.842], [10.398, 0.564, 6.311], [0.455, 3.832, 5.879], [1.06, 4.805, 2.836], [2.143, 1.135, 8.135], [8.297, 3.043, 6.081], [6.385, 5.322, 7.402], [9.25, 4.232, 0.881], [4.795, 2.267, 6.606], [0.54, 7.714, 0.543], [1.075, 3.426, 10.52], [2.44, 0.861, 4.672], [3.737, 5.061, 4.655], [10.646, 9.959, 2.87], [2.361, 0.264, 0.713], [5.154, 9.913, 2.286], [6.385, 5.577, 10.627], [7.704, 2.295, 9.108], [2.369, 8.156, 4.158], [7.283, 4.742, 3.327]], "O": [[5.333, 7.181, 0.203], [1.481, 9.545, 10.745], [2.606, 2.298, 0.52], [2.401, 6.287, 3.406], [5.971, 9.515, 5.853], [6.679, 1.729, 5.956], [9.913, 9.01, 1.105], [9.265, 2.168, 0.967], [0.106, 5.307, 4.447], [3.093, 0.552, 2.693], [3.626, 0.565, 6.717], [9.613, 4.619, 6.336], [0.458, 0.561, 1.638], [0.783, 1.787, 9.47], [3.29, 2.842, 8.013], [0.972, 2.905, 3.856], [5.069, 9.246, 8.766], [10.795, 6.047, 1.574], [5.386, 5.608, 3.488], [0.669, 10.568, 7.675], [2.969, 9.934, 4.947], [6.567, 7.036, 6.592], [3.885, 2.409, 4.766], [0.732, 4.606, 7.818], [7.55, 6.226, 9.046], [3.261, 0.509, 9.664], [9.733, 7.402, 7.19], [5.79, 1.965, 8.607], [4.237, 8.233, 2.992], [1.239, 8.749, 2.567], [7.703, 0.541, 10.015], [9.486, 8.659, 3.732], [5.117, 5.079, 8.985], [4.782, 4.408, 6.429], [3.986, 9.973, 0.614], [2.546, 4.566, 10.014], [2.728, 7.624, 8.155], [3.849, 7.09, 5.444], [6.777, 9.083, 3.288], [3.123, 4.188, 2.815], [9.77, 2.145, 5.053], [8.954, 10.289, 6.139], [0.449, 0.145, 4.437], [5.027, 4.465, 0.689], [5.308, 1.6, 0.522], [6.63, 10.004, 0.908], [2.398, 6.991, 0.496], [6.602, 3.031, 2.602], [10.876, 7.35, 9.67], [7.733, 3.906, 7.852], [1.216, 1.854, 6.33], [5.826, 0.582, 3.17], [7.575, 3.666, 10.575], [7.777, 5.728, 1.274], [10.257, 4.337, 10.163], [9.175, 3.86, 2.962], [2.248, 4.67, 5.824], [9.176, 1.738, 7.654], [7.127, 4.447, 5.305], [0.306, 3.497, 1.426], [0.914, 7.963, 5.534], [7.924, 6.633, 3.837], [8.99, 0.438, 3.01]], "Y": [[4.464, 2.463, 2.407], [9.838, 6.952, 5.078], [2.854, 5.215, 7.926], [3.53, 8.306, 10.156], [4.286, 3.071, 10.117], [5.5, 10.93, 10.081], [8.171, 7.986, 2.049], [0.67, 8.31, 7.722], [5.944, 7.568, 4.584], [3.992, 6.163, 1.7], [7.302, 10.803, 4.711], [9.751, 5.566, 8.422], [7.337, 1.217, 1.47], [4.118, 9.169, 6.808]]}}, "run_times": ["melt and quench on the learned potential PET-MAD-S 1.6 (with VASP's single points, to correct its pressure), 6 runs (96 to 102 atoms): 6,991 to 13,903 s each on 4 vCPUs (AMD EPYC).", "r²SCAN+rVV10 relaxation in VASP, 6 runs (96 to 102 atoms): 314 to 1,341 s each on 16 vCPUs (AMD EPYC, Intel Xeon).", "r²SCAN response to a field in VASP, 4 runs (96 to 102 atoms): 1,652 to 3,046 s each on 16 vCPUs (AMD EPYC).", "r²SCAN+rVV10 force constants in VASP, 4 runs (96 to 102 atoms): 759 to 1,175 s each on 16 vCPUs (AMD EPYC).", "r²SCAN+rVV10 elastic constants in VASP, 6 runs (96 to 102 atoms): 812 to 1,755 s each on 16 vCPUs (AMD EPYC, Intel Xeon).", "HSE06 levels in VASP, 4 runs (96 to 102 atoms): 264 to 490 s each on 16 vCPUs (AMD EPYC, Intel Xeon).", "r²SCAN optical spectrum in VASP, 4 runs (96 to 102 atoms): 691 to 968 s each on 16 vCPUs (AMD EPYC, Intel Xeon)."]}